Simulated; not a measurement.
{"material": "amorphous Si₂₂Ge₂₀Te₅₈", "nominal_atomic_percent": {"Ge": 20.0, "Si": 22.0, "Te": 58.0}, "how_its_cells_were_made": "A learned potential (a NEP) cooled 6 melts of about 100 atoms (starting temperature 1200 K) at 0.7 K/ps, under 0.3 GPa, and another, PET-MAD, annealed them. VASP, in r²SCAN+rVV10 without spin, then relaxed each glass's atoms and volume at 0 K. The melts were cooled under a load, which was chosen to bring six trial glasses near their measured densities. So fast a quench leaves more disorder than a real glass has, and the composition may really crystallise or unmix.", "cells": 6, "density": {"method": "The volume that VASP's r²SCAN+rVV10 gave after the learned potential's quench.", "known_error": "It was about 4% under the measured density in 32 chalcogenide glasses and films.", "g_per_cm3": 4.73}, "thermal_conductivity": {"method": "Calculated by the harmonic theory of Allen and Feldman, in r²SCAN+rVV10 without spin, by our plane-wave PAW DFT code. That relaxed each cell's atoms again at its volume, to 0.003 eV/Å, and found its force constants by perturbation theory, at 300 eV and Γ. They were interpolated to 4×4×4 wavevectors, with the long-ranged forces of the Born charges. Those forces are left out in cells 1, 3, 4 and 6, where the filled and empty levels at that k-point, which may be a defect's, lie within 0.5 eV, and the levels there are smeared by 0.05 eV. A mode's diffusivity sums its couplings to the others by the heat flux, and we gave that sum's delta function a Gaussian's standard deviation of 0.34 to 0.35 meV, which is four spacings of the lower half of the modes. The modes have Bose–Einstein statistics, and the structure is frozen at every temperature. Anharmonicity, the long free paths of sound waves, any electrons' heat and a film's interfaces are left out.", "known_error": "It usually reads low, and it failed its check on changes. For about 35 chalcogenide glasses and films at room temperature, it gave a median of about 0.75 of the measured value, and 0.6 to 1.15 for eight in ten. Most bulk selenides read about 0.7, as did Ge₂Sb₂Te₅, the best-measured film, while one laboratory's films and two Te-rich glasses mostly read high. It followed the changes among bulk Ge–Ga–Se glasses, but among like tellurides it did worse than assuming none. Other temperatures are unchecked, and many such glasses soften or crystallise below 600 K.", "numerical_tests": "In tests on about ten chalcogenide cells, another k-point moved the value at 300 K by up to 4%, and the recommended 500 eV by about 1% at most. Leaving out the Born charges' forces lowered it by 2 to 6%. VASP's force constants, with our own sum, gave 7% more in one cell. Twice the atoms moved GeSe₂'s by −1 ± 3%.", "at_300_k_w_per_m_k": 0.13, "its_standard_error_over_the_cells": 0.003, "by_cell_at_300_k_w_per_m_k": {"1": 0.138, "2": 0.132, "3": 0.123, "4": 0.132, "5": 0.119, "6": 0.133}, "thermal_diffusivity_at_300_k_mm2_per_s": 0.111, "by_temperature_w_per_m_k": {"100 K": 0.12, "150 K": 0.125, "200 K": 0.128, "250 K": 0.129, "300 K": 0.13, "400 K": 0.13, "500 K": 0.131, "600 K": 0.131}}, "minimum_thermal_conductivity": {"method": "Cahill and Pohl's formula, for comparison, with the speeds of sound from Voigt's averages of VASP's r²SCAN+rVV10 elastic constants. For those a learned potential proposed how the ions follow a strain.", "known_error": "It reads high. For about 35 chalcogenides, the value at 300 K was a median 1.3 times the measured one, and 1.1 to 2.1 for eight in ten. Such cells' Young's moduli average about 14% under the measured ones, so the speeds are probably a little low.", "longitudinal_and_transverse_speeds_km_per_s": [2.43, 1.35], "at_300_k_w_per_m_k": 0.27, "at_high_temperature_w_per_m_k": 0.28}, "thermodynamics": {"method": "Our harmonic sums over the same r²SCAN+rVV10 modes of our DFT code, at constant volume.", "known_error": "They weren't checked against measurements. They leave out anharmonicity, expansion, the glass transition and the configurational entropy.", "heat_capacity_j_per_g_k": {"100 K": 0.181, "150 K": 0.213, "200 K": 0.23, "250 K": 0.24, "300 K": 0.247, "400 K": 0.253, "500 K": 0.257, "600 K": 0.259}, "vibrational_entropy_at_300_k_j_per_k_and_mole_of_atoms": 41.8, "zero_point_energy_mev_per_atom": 28.2}, "vibrations": {"method": "Our sums over the same harmonic r²SCAN+rVV10 modes and Allen–Feldman diffusivities of our DFT code, with the cells pooled. A participation ratio is 1 where all atoms share a mode's energy equally.", "known_error": "They weren't checked against measurements. In four cells of various glasses, VASP's wavenumbers agreed within about 5 cm⁻¹ (root mean square). So small a cell describes the lowest band poorly, and overstates a localised mode's participation ratio.", "columns": ["per cent of the modes", "their mean diffusivity in mm²/s", "per cent of the conductivity at 300 K", "their mean participation ratio at Γ", "per cent of the infrared intensity at Γ, by the Born charges of cells 2 and 5"], "by_wavenumber_per_cm": {"0 to 50": [18.3, 0.29, 50.8, 0.37, 2.5], "50 to 100": [30.3, 0.139, 40.3, 0.38, 7.6], "100 to 150": [13.9, 0.037, 4.8, 0.2, 10.8], "150 to 200": [10.2, 0.012, 1.1, 0.07, 13.3], "200 to 250": [6.8, 0.008, 0.5, 0.06, 7.2], "250 to 300": [2.2, 0.002, 0.0, 0.03, 4.0], "300 to 350": [7.6, 0.021, 1.2, 0.06, 30.5], "350 to 400": [8.2, 0.02, 1.2, 0.06, 22.2], "400 to 450": [0.8, 0.001, 0.0, 0.03, 1.1], "450 to 500": [1.7, 0.001, 0.0, 0.03, 0.8], "500 to 550": [0.1, 0.0, 0.0, 0.02, 0.0]}}, "run_times": ["r²SCAN+rVV10 relaxation, perturbation theory and Allen–Feldman sums in our DFT code, 4 runs (100 atoms): 932 to 1,057 s each on 16 vCPUs (AMD EPYC).", "r²SCAN+rVV10 relaxation, perturbation theory with a field and Allen–Feldman sums in our DFT code, 2 runs (100 atoms): 661 to 1,113 s each on 16 vCPUs (AMD EPYC)."]}